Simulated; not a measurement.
{"formula": "LaYZn2Ga2", "space_group": "P-3m1", "property": "relaxed structure and formation energy", "method": {"name": "r²SCAN", "program": "dft", "known_error": "On alloys and other crystals with few anions or none in our tests, it missed measured formation enthalpies by 0.05 eV per atom and volumes by 1.5% on average. Its competing phases and elements may have used any of our builds. Put on one zero, their energies agreed within 0.13 meV per atom in nine of ten, but about one magnetic run in fifty ended in another state."}, "notes": ["A learned potential took the relaxation's first steps, and DFT finished it. No distortion of lower symmetry was looked for, except any that an order of spins or orbitals brings, so the crystal may be unstable against one.", "The hull is built from a list of measured and predicted phases of these elements, in the same method. Most of those were relaxed by a learned potential and then loosely by DFT, which in a few left the potential's cell as it was.", "In our tests the cohesive energies of 22 transition metals missed by 0.4 eV per atom on average, and a compound carries its elements' errors in proportion.", "The states at the Fermi level are averaged over about 0.1 eV.", "Our list of phases has no other structure of this formula, so none was compared."], "values": {"formation_energy_eV_per_atom": -0.645, "energy_above_hull_meV_per_atom": 7, "cohesive_energy_eV_per_atom": 3.42, "band_gap_eV": 0.0, "states_at_fermi_level_per_eV_per_atom": 0.45, "unenhanced_sommerfeld_coefficient_mJ_per_K2_per_mol_of_atoms": 1.05, "density_g_per_cm3": 6.36, "volume_Å3_per_atom": 21.66, "magnetic_order": "none", "dimensions_of_bonding": 3, "is_polar": false, "nearest_neighbours_Å": {"Zn–Ga": 2.55, "Y–Zn": 3.05, "La–Ga": 3.3}, "neighbours": {"La": "6 Ga at 3.30 Å, 6 Zn at 3.36 Å and 2 Y at 3.86 Å", "Y": "6 Zn at 3.05 Å, 6 Ga at 3.10 Å and 2 La at 3.86 Å", "Zn": "3 Ga at 2.55 Å, 3 Y at 3.05 Å and 3 La at 3.36 Å", "Ga": "3 Zn at 2.55 Å, 3 Y at 3.10 Å and 3 La at 3.30 Å"}, "lowest_mixture_of_other_formulas": [{"formula": "LaZnGa", "space_group": "P6_3mc", "share_of_atoms": 0.5, "formation_energy_eV_per_atom": -0.627, "structure_is_by_analogy": true}, {"formula": "YZnGa", "space_group": "P6_3mc", "share_of_atoms": 0.5, "formation_energy_eV_per_atom": -0.677, "structure_is_by_analogy": true}], "energy_above_that_mixture_meV_per_atom": 7}, "structure": {"cell": {"a": 4.41, "c": 7.716}, "sites": [["La", "1a", 0, 0, 0], ["Y", "1b", 0, 0, 0.5], ["Zn", "2d", "1/3", "2/3", 0.2835], ["Ga", "2d", "1/3", "2/3", 0.7287]], "relaxed_in": "r²SCAN", "before_relaxation": {"source": "a calculated one from the Alexandria database", "space_group": "P-3m1", "cell": {"a": 4.459, "c": 7.639}, "sites": [["La", "1a", 0, 0, 0], ["Y", "1b", 0, 0, 0.5], ["Zn", "2d", "1/3", "2/3", 0.2824], ["Ga", "2d", "1/3", "2/3", 0.729]]}}, "notes_on_the_results": {"notes": ["The formation energy is relative to double hcp La, hcp Y (ferromagnetic in r²SCAN, unlike the real metal; the moments lower that metal by about 40 meV per Y atom), hcp Zn and α-Ga.", "Weak moments appear on a coarse mesh of k-points, but not on the finest."]}, "run_times": {"relaxation_and_ground_state": ["The learned potential PET-MAD, first guess at the structure, which DFT may not use (6 atoms): 11 s on 4 vCPUs (AMD EPYC).", "r²SCAN single point, 8 runs: from 6 s (6 atoms, 288 k-points, light settings) to 42 s (6 atoms, 847 k-points, spin-polarised) on 4 vCPUs (AMD EPYC), summing to 2.7 min.", "r²SCAN single point, 2 runs (12 atoms, 144 k-points, spin-polarised, light settings): 11 to 12 s each on 16 vCPUs (AMD EPYC).", "r²SCAN relaxation, 2 runs (6 atoms, spin-polarised): 16 s (375 k-points, 6 steps) and 23 s (847 k-points, 5 steps) on 16 vCPUs (AMD EPYC).", "r²SCAN single point with band energies (6 atoms, 375 k-points, bands at 202 k-points): 15 s on 4 vCPUs (AMD EPYC).", "Together these used 29 vCPU-minutes."]}}